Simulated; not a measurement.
{"formula": "C11H13ClN2O2", "space_group": "P2_1", "property": "electric field gradients and quadrupole couplings", "method": {"name": "r²SCAN+rVV10", "program": "dft", "known_error": "In our tests on 74 crystals, 83 quadrupole couplings of various elements lay typically 10% from the measured ones, and within 25% four times in five, though small ones can be far off."}, "notes": ["The gradients are for atoms at rest. Vzz is the tensor's principal value of largest size. A coupling is the size of eQVzz/h, for the isotope's tabulated quadrupole moment Q (Stone, IAEA, INDC(NDS)-0833, 2021). A site's number counts its element's sites in the structure's order.", "Our tests had no ²H, and no ¹⁴N in a molecule. Where water or a CH₃, NH₃ or NH₄ group turns, a measured coupling is an average, and can be far smaller.", "The remaining notes are on the crystal's structure and ground state.", "In a crystal of molecules, the gap in r²SCAN+rVV10 was typically 35 to 45% narrower than by G₀W₀ in our tests."], "caution": "Some of these results are doubtful; see the notes after them.", "values": {"sites": {"C1": {"Vzz_1e21_V_per_m2": 2.09, "asymmetry": 0.34}, "C2": {"Vzz_1e21_V_per_m2": -2.57, "asymmetry": 0.06}, "C3": {"Vzz_1e21_V_per_m2": 2.95, "asymmetry": 0.17}, "C4": {"Vzz_1e21_V_per_m2": 0.84, "asymmetry": 0.69}, "C5": {"Vzz_1e21_V_per_m2": 2.18, "asymmetry": 0.3}, "C6": {"Vzz_1e21_V_per_m2": -2.5, "asymmetry": 0.11}, "C7": {"Vzz_1e21_V_per_m2": 1.24, "asymmetry": 0.88}, "C8": {"Vzz_1e21_V_per_m2": 3.53, "asymmetry": 0.41}, "C9": {"Vzz_1e21_V_per_m2": 2.32, "asymmetry": 0.26}, "C10": {"Vzz_1e21_V_per_m2": 2.5, "asymmetry": 0.09}, "C11": {"Vzz_1e21_V_per_m2": 3.72, "asymmetry": 0.78}, "H1": {"Vzz_1e21_V_per_m2": 2.66, "asymmetry": 0.04, "isotope": "2H", "quadrupole_coupling_size_MHz": 0.184, "highest_NQR_line_MHz": 0.139}, "H2": {"Vzz_1e21_V_per_m2": 2.75, "asymmetry": 0.04, "isotope": "2H", "quadrupole_coupling_size_MHz": 0.19, "highest_NQR_line_MHz": 0.144}, "H3": {"Vzz_1e21_V_per_m2": 2.62, "asymmetry": 0.05, "isotope": "2H", "quadrupole_coupling_size_MHz": 0.181, "highest_NQR_line_MHz": 0.138}, "H4": {"Vzz_1e21_V_per_m2": 2.78, "asymmetry": 0.07, "isotope": "2H", "quadrupole_coupling_size_MHz": 0.192, "highest_NQR_line_MHz": 0.148}, "H5": {"Vzz_1e21_V_per_m2": 3.49, "asymmetry": 0.16, "isotope": "2H", "quadrupole_coupling_size_MHz": 0.241, "highest_NQR_line_MHz": 0.19}, "H6": {"Vzz_1e21_V_per_m2": 2.68, "asymmetry": 0.03, "isotope": "2H", "quadrupole_coupling_size_MHz": 0.185, "highest_NQR_line_MHz": 0.14}, "H7": {"Vzz_1e21_V_per_m2": 2.88, "asymmetry": 0.08, "isotope": "2H", "quadrupole_coupling_size_MHz": 0.199, "highest_NQR_line_MHz": 0.153}, "H8": {"Vzz_1e21_V_per_m2": 2.94, "asymmetry": 0.1, "isotope": "2H", "quadrupole_coupling_size_MHz": 0.203, "highest_NQR_line_MHz": 0.158}, "H9": {"Vzz_1e21_V_per_m2": 2.54, "asymmetry": 0.08, "isotope": "2H", "quadrupole_coupling_size_MHz": 0.175, "highest_NQR_line_MHz": 0.135}, "H10": {"Vzz_1e21_V_per_m2": 2.74, "asymmetry": 0.04, "isotope": "2H", "quadrupole_coupling_size_MHz": 0.19, "highest_NQR_line_MHz": 0.144}, "H11": {"Vzz_1e21_V_per_m2": 2.92, "asymmetry": 0.09, "isotope": "2H", "quadrupole_coupling_size_MHz": 0.201, "highest_NQR_line_MHz": 0.156}, "H12": {"Vzz_1e21_V_per_m2": 2.92, "asymmetry": 0.07, "isotope": "2H", "quadrupole_coupling_size_MHz": 0.202, "highest_NQR_line_MHz": 0.155}, "H13": {"Vzz_1e21_V_per_m2": 2.87, "asymmetry": 0.07, "isotope": "2H", "quadrupole_coupling_size_MHz": 0.199, "highest_NQR_line_MHz": 0.152}, "O1": {"Vzz_1e21_V_per_m2": -14.6, "asymmetry": 0.04, "isotope": "17O", "quadrupole_coupling_size_MHz": 9.06, "highest_NQR_line_MHz": 2.72}, "O2": {"Vzz_1e21_V_per_m2": 13.1, "asymmetry": 0.26, "isotope": "17O", "quadrupole_coupling_size_MHz": 8.09, "highest_NQR_line_MHz": 2.4}, "N1": {"Vzz_1e21_V_per_m2": 2.2, "asymmetry": 0.14, "isotope": "14N", "quadrupole_coupling_size_MHz": 1.09, "highest_NQR_line_MHz": 0.855}, "N2": {"Vzz_1e21_V_per_m2": -6.42, "asymmetry": 0.15, "isotope": "14N", "quadrupole_coupling_size_MHz": 3.18, "highest_NQR_line_MHz": 2.5}, "Cl": {"Vzz_1e21_V_per_m2": 3.13, "asymmetry": 0.93, "Vzz_axis": "towards a neighbouring H", "isotope": "35Cl", "quadrupole_coupling_size_MHz": 6.17, "highest_NQR_line_MHz": 3.51}}}, "structure": {"cell": {"a": 7.394, "b": 5.247, "c": 14.329, "beta": 99.12}, "sites": [["C", "2a", 0.0016, 0, 0.3384], ["C", "2a", 0.0213, 0.7832, 0.3986], ["C", "2a", 0.1562, 0.1463, 0.3293], ["C", "2a", 0.188, 0.5172, 0.7023], ["C", "2a", 0.1899, 0.7095, 0.4492], ["C", "2a", 0.2738, 0.3148, 0.6666], ["C", "2a", 0.2721, 0.7167, 0.7703], ["C", "2a", 0.3089, 0.6305, 0.8737], ["C", "2a", 0.3237, 0.0728, 0.3791], ["C", "2a", 0.3408, 0.8577, 0.4383], ["C", "2a", 0.4406, 0.4081, 0.89], ["H", "2a", 0.0415, 0.7051, 0.8927], ["H", "2a", 0.079, 0.3917, 0.8775], ["H", "2a", 0.1545, 0.532, 0.9799], ["H", "2a", 0.1463, 0.312, 0.2837], ["H", "2a", 0.1787, 0.0233, 0.5677], ["H", "2a", 0.1825, 0.8834, 0.7663], ["H", "2a", 0.2031, 0.5415, 0.4938], ["H", "2a", 0.323, 0.8082, 0.1365], ["H", "2a", 0.3692, 0.7897, 0.917], ["H", "2a", 0.4035, 0.7816, 0.7535], ["H", "2a", 0.4163, 0.2605, 0.6793], ["H", "2a", 0.4451, 0.1823, 0.372], ["H", "2a", 0.4746, 0.8054, 0.4758], ["O", "2a", 0.4092, 0.2148, 0.9313], ["O", "2a", 0.4101, 0.9544, 0.1467], ["N", "2a", 0.1361, 0.5588, 0.9072], ["N", "2a", 0.1487, 0.1752, 0.6062], ["Cl", "2a", 0.111, 0.5607, 0.1247]], "relaxed_in": "r²SCAN+rVV10", "starting_structure": "a measured one from the Crystallography Open Database"}, "ground_state": {"method": "r²SCAN+rVV10", "program": "dft", "energy_above_hull_meV_per_atom": 155, "magnetic_order": "none"}, "notes_on_the_results": {"notes": ["By Löwdin's projections, Cl's p orbital along the axis of Vzz holds 1.84 electrons, and the two across it 1.91 each on average. These counts move charge from anions to cations, so they compare only between sites with like neighbours, and to about 0.03 electron. In our tests an imbalance of under 0.2 electron followed the gradient poorly.", "Where the asymmetry is near 1, Vzz's sign and axis say little."]}, "run_times": {"this_property": ["r²SCAN+rVV10 single point with electric field gradients (58 atoms, 80 k-points): 32 s on 16 vCPUs (Intel Xeon).", "r²SCAN+rVV10 single point (58 atoms, 80 k-points): 25 s on 16 vCPUs (AMD EPYC).", "Together these used 15 vCPU-minutes."]}}